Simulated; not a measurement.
{"formula": "Cs7Co4Se8", "space_group": "C2/c", "property": "orbital make-up of the electronic states", "method": {"name": "r²SCAN+rVV10, with Löwdin's projections of the states", "program": "our DFT code", "known_error": "In our tests on 61 crystals, our DFT code and VASP agreed within 0.05 eV on a centre and 1 point on a share nine times in ten, but another choice of orbitals often changes a share by 10 to 60% of itself, and typically moves a centre by 0.1 eV, or by 0.3 for an early metal's d and 0.7 for a metal's p."}, "notes": ["Our DFT code projects the states on free atoms' orbitals, made orthogonal by Löwdin's method, and our own script averages over energy, so counts and shares are approximate.", "A shell's centre is the mean energy of the middle 80% of its filled states, over all its element's atoms, and its marks are the means around their 10% and 90% points. Its count includes its share of the bonds, so a formally empty shell has one too.", "Energies are from the valence-band top, and states are counted down to −12 eV, or −17 for Cs 5p and Se 4p. A shell may have gaps between its marks, so its centre is a mean and needn't be a level. Weight in a distant band can pull a mark far out, and the centre too.", "The shares of the highest filled and the lowest empty state are means over any states that are degenerate with them. Those within 0.3 eV can differ, since a flatter band nearby can outweigh that state.", "The rest of the states lies in shells that aren't named, such as most elements' outer s, or in no orbital, as between the atoms. Most metals' empty p shells aren't projected on, so their neighbours' counts and shares take in part of that weight.", "The empty d shell of Cs isn't projected on, so the other atoms' shares take in part of that weight.", "These states are calculated without spin–orbit coupling, which would split Cs 5p and Se 4p.", "The remaining notes are on the crystal's structure and ground state.", "r²SCAN's large moments can open a gap in a chalcogenide or pnictide of Fe, Co or Ni that is really a metal, as FeSe is, though a real gap may also be over twice as wide.", "r²SCAN+rVV10 can choose the wrong magnetic order, or give one to a crystal that really has none."], "structure": {"cell": {"a": 19.342, "b": 8.747, "c": 17.042, "beta": 117.47}, "sites": [["Cs", "4e", 0, 0.2315, 0.25], ["Cs", "8f", 0.0023, 0.2507, 0.4852], ["Cs", "8f", 0.237, 0.2363, 0.1111], ["Cs", "8f", 0.2406, 0.2456, 0.3616], ["Co", "8f", 0.0584, 0.1631, 0.7259], ["Co", "8f", 0.0596, 0.3726, 0.8335], ["Se", "8f", 0.0776, 0.4318, 0.7033], ["Se", "8f", 0.0798, 0.1036, 0.8759], ["Se", "8f", 0.1343, 0.0093, 0.6851], ["Se", "8f", 0.1403, 0.4743, 0.4513]], "relaxed_in": "r²SCAN+rVV10", "starting_structure": "a calculated one from the Materials Cloud three-dimensional crystals database, as copied in the data set Massive Atomic Diversity"}, "values": {"filled_shells": {"Cs 5p": {"electrons_per_atom": 6.0, "centre_eV": -8.85, "lower_mark_eV": -9.2, "upper_mark_eV": -8.5}, "Co 3d": {"electrons_per_atom": 7.5, "centre_eV": -2.96, "lower_mark_eV": -4.7, "upper_mark_eV": -0.7}, "Se 4p": {"electrons_per_atom": 5.0, "centre_eV": -2.14, "lower_mark_eV": -4.4, "upper_mark_eV": -0.7}}, "shares_within_0.3_eV_of_the_valence_band_top_percent": {"Se 4p": 55, "Co 3d": 41, "the rest": 4}, "shares_within_0.3_eV_of_the_conduction_band_bottom_percent": {"Co 3d": 79, "Se 4p": 19, "the rest": 2}, "shares_of_the_highest_filled_state_percent": {"Co 3d": 74, "Se 4p": 25, "the rest": 2}, "shares_of_the_lowest_empty_state_percent": {"Co 3d": 79, "Se 4p": 18, "the rest": 3}}, "ground_state": {"method": "r²SCAN+rVV10", "program": "our DFT code", "energy_above_hull_meV_per_atom": 0, "magnetic_order": "antiferromagnetic"}, "notes_on_the_results": {"notes": ["The highest energy at which Cs 5p holds most of the states is −8.41 eV, and the next band begins 2.65 eV above that."]}, "run_times": {"this_property": ["Our DFT code, r²SCAN+rVV10 single point with density of states, with its SCF unconverged (38 atoms, 4×4×4 k-mesh, 7×7×7 k-mesh for the density of states, spin-polarised): 41 min on 16 vCPUs (AMD EPYC).", "Our DFT code, r²SCAN+rVV10 single point with density of states (38 atoms, 4×4×4 k-mesh, 7×7×7 k-mesh for the density of states, spin-polarised): 77 min on 32 vCPUs (Intel Xeon).", "Together these used 52 vCPU-hours."]}}